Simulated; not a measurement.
{"formula": "BaSrMgTe3", "space_group": "Pnma", "property": "refractive index and optical absorption", "method": {"name": "r²SCAN+rVV10 by independent particles, moved to HSE06's gap, without excitons, local fields, phonons or spin–orbit coupling", "program": "dft", "known_error": "In our tests on 54 crystals with direct gaps over 1.2 eV, it missed the refractive index measured below the gap by 3% on average, while Abbe numbers were about a quarter too high, and absorption near the edge was often only half the measured."}, "notes": ["If p, d or f levels of Te form a band edge, spin–orbit coupling mixes them, which can brighten a weak or forbidden transition, though not one that parity forbids, and can shrink the spread between polarisations.", "The onsets share the error of HSE06's gap. In our tests on 150 semiconductors to which it gave 1 to 4 eV, HSE06 missed the measured gap by 0.3 eV on average, and was up to about 1 eV too narrow in ionic ones.", "The remaining notes are on the crystal's structure and ground state.", "The gap in r²SCAN+rVV10 is typically 20 to 30% too narrow, by our tests.", "With spin–orbit coupling a gap in r²SCAN+rVV10 is usually too narrow, so it needn't be nearer the real one than the gap without."], "caution": "Some of these results are doubtful; see the notes after them.", "structure": {"cell": {"a": 9.724, "b": 4.729, "c": 18.441}, "sites": [["Ba", "4c", 0.0744, 0.25, 0.2089], ["Sr", "4c", 0.2477, 0.25, 0.9597], ["Mg", "4c", 0.1257, 0.25, 0.6328], ["Te", "4c", 0.0128, 0.25, 0.4044], ["Te", "4c", 0.192, 0.25, 0.7793], ["Te", "4c", 0.3783, 0.25, 0.5646]], "relaxed_in": "r²SCAN+rVV10", "starting_structure": "a calculated one from the Open Quantum Materials Database"}, "values": {"refractive_index_at_long_wavelengths": 2.44, "electronic_permittivity": 5.94, "refractive_index_at_589_nm": 2.63, "refractive_index_at_589_nm_by_polarisation": {"along a": 2.63, "along b": 2.62, "along c": 2.63}, "birefringence_at_long_wavelengths": 0.007, "birefringence_at_589_nm": 0.015, "abbe_number": null, "onset_of_direct_absorption_at_1_per_μm_eV": 2.68, "onset_above_band_gap_eV": 0.42, "onset_of_direct_absorption_at_10_per_μm_eV": 3.44, "direct_absorption_at_589_nm_per_μm": 0, "efficiency_of_an_ideal_solar_cell_0.5_μm_thick_by_direct_absorption_percent": 6.9}, "ground_state": {"method": "r²SCAN+rVV10", "program": "dft", "energy_above_hull_meV_per_atom": 31, "magnetic_order": "none"}, "notes_on_the_results": {"notes": ["Every transition is moved up by 0.35 eV, which makes the least direct gap 2.26 eV, as in HSE06. That is also its band gap.", "The transition across r²SCAN+rVV10's least direct gap, at Γ, is forbidden or nearly so: its Kane energy 2|p|²/m is under 0.01 eV. The first transition at that point whose mean Kane energy is 1 eV or more lies 0.41 eV higher.", "Direct absorption that is under 1 per μm, but can still matter in a thick piece, begins at the least direct gap of 2.26 eV.", "Some polarisation reaches 1 per μm at 2.65 eV, and at 2.90 eV all of them do, a spread of 0.25 eV. By axis, it is first reached at 2.65 eV along a, 2.67 eV along b and 2.90 eV along c. In between, the strongest absorption falls back to 1.5 per μm, at 2.76 eV.", "Up to 9 eV, the mean ε₂, smoothed by 0.1 eV, has a peak of 12 at 5.2 eV.", "The mean index rises by 0.1875 from 656 to 486 nm, for an Abbe number of 8.7, which doesn't count, since the crystal absorbs at or near those wavelengths.", "Sunlight (AM1.5G) offers 9.6 mA/cm² above the band gap of 2.26 eV, of which a film 500 nm thick on a mirror, with no reflection at its front, absorbs 3.9. With only the radiative loss of a perfect absorber with that gap, a film's efficiency would be 6.9%.", "Spin–orbit coupling, which is left out, narrows the least direct gap by 0.25 eV, and may move the onsets by as much. The absorption at 589 nm could then be much stronger.", "The remaining notes are on the crystal's structure and ground state.", "The ground state's band edges weren't searched for again with spin–orbit coupling, so its gap with that may be too wide."]}, "run_times": {"this_property": ["HSE06 single point with band energies (24 atoms, 10 k-points, bands at 4 k-points): 33 s on 32 vCPUs (AMD EPYC).", "r²SCAN+rVV10 single point with independent-particle optics (24 atoms, 30 k-points, 340 bands, k·p interpolation between the k-points): 98 s on 16 vCPUs (AMD EPYC).", "r²SCAN+rVV10 single point with independent-particle optics (24 atoms, 30 k-points, 1 k-point for the optics, 89 empty bands): 44 s on 16 vCPUs (AMD EPYC).", "Together these used 55 vCPU-minutes."]}}